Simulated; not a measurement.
{"formula": "Sr2ZnIrO6", "space_group": "P-1", "property": "lattice thermal conductivity", "of": {"temperature_K": 300}, "method": {"name": "harmonic phonons by finite displacements in r²SCAN", "program": "Our DFT code for the forces and phonopy 4.13 for the interpolation, with our own scripts for the force constants and sums", "known_error": "In our tests of r²SCAN, 11 of 136 crystals with a measured structure had an imaginary mode, and in 7 crystals whose lowest mode was at 20i to 73i cm⁻¹, VASP's lay within 9 cm⁻¹ of it."}, "notes": ["Wavevectors q are in the reciprocal axes of the conventional cell.", "The values leave out spin–orbit coupling.", "The remaining notes are on the crystal's structure and ground state.", "The magnetic orders were compared without spin–orbit coupling, which is strong on Ir, and can change which is lowest.", "r²SCAN can choose the wrong magnetic order, or give one to a crystal that really has none."], "caution": "Some of these results are doubtful; see the notes after them.", "structure": {"cell": {"a": 5.549, "b": 5.554, "c": 5.59, "alpha": 60.51, "beta": 60.4, "gamma": 89.93}, "sites": [["Sr", "2i", 0.2484, 0.7484, 0.5006], ["Zn", "1a", 0, 0, 0], ["Ir", "1e", 0.5, 0.5, 0], ["O", "2i", 0.2172, 0.3005, 0.9987], ["O", "2i", 0.2474, 0.2741, 0.481], ["O", "2i", 0.3113, 0.7948, 0.9765]], "relaxed_in": "r²SCAN", "starting_structure": "a calculated one from the Alexandria database"}, "values": {"conductivity_W_per_m_K": null}, "ground_state": {"method": "r²SCAN", "program": "our DFT code", "energy_above_hull_meV_per_atom": 0, "magnetic_order": "antiferromagnetic"}, "notes_on_the_results": {"notes": ["No conductivity was calculated, since the Boltzmann equation needs every phonon to be real.", "There are imaginary modes at 1 of the 8 wavevectors that were calculated. The lowest calculated mode is 20i cm⁻¹ at q = (1/2, 1/2, 0). It has 63% of its kinetic energy on O and 37% on Sr. O moves furthest. So the crystal would probably distort at 0 K, unless zero-point motion prevents it. Heat can make such a structure stable, which harmonic phonons can't show.", "The remaining notes are on the crystal's structure and ground state.", "The crystal's relaxation began in space group C2/m with 10 atoms in the primitive cell, and didn't keep that symmetry.", "Without a U, the gap in r²SCAN of a compound with moments on an open d shell can be several times too narrow."]}, "run_times": {"this_property": ["Our DFT code, r²SCAN single point, 151 runs (spin-polarised): from 19 s (20 atoms, 240 k-points) to 2.5 min (40 atoms, 120 k-points) on 16 vCPUs, summing to 3.2 h.", "Our DFT code, PBEsol+U single point, 8 runs (20 atoms, spin-polarised): from 16 s (24 k-points, light settings) to 32 s (36 k-points) on 4 vCPUs (Intel Xeon), summing to 3.0 min.", "Our DFT code, PBEsol+U single point, 2 runs (20 atoms, spin-polarised): 23 s (150 k-points) and 37 s (192 k-points) on 16 vCPUs (Intel Xeon).", "Our DFT code, PBEsol+U search for the lowest filling of the orbitals, 2 runs (20 atoms, 12 k-points, spin-polarised, light settings): 11 to 14 s each on 4 vCPUs (Intel Xeon).", "Our DFT code, PBEsol+U relaxation (20 atoms, 72 k-points, spin-polarised, 10 steps): 57 s on 16 vCPUs (Intel Xeon).", "Our DFT code, PBEsol+U single point with band energies, 3 runs (20 atoms, 150 k-points, spin-polarised): from 12 s (bands at 30 k-points) to 30 s (bands at 275 k-points) on 16 vCPUs, summing to 68 s.", "Our DFT code, PBEsol+U DFPT permittivity and Born charges with their ground state (20 atoms, 150 k-points, further k-points of its own for the field's response, spin-polarised): 3.9 min on 16 vCPUs (Intel Xeon).", "phonopy, phonon spectrum and thermal properties from given force constants (10 atoms): 4 s on 4 vCPUs (AMD EPYC).", "phonopy, phonon density of states from given force constants (10 atoms): 3 s on 4 vCPUs (AMD EPYC).", "Together these used 53 vCPU-hours."]}}